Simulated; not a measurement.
{"title": "the first reaction of H₂O₂ near the Ge–Si dimer bond of (*Ge)₂(*SiH)GeH, on Si₀.₅Ge₀.₅(100)-(2×1), with one H on each dimer atom", "sort": "an etchant's first reaction at a bond", "process": "chemical etching, by neutral molecules or atoms in a vacuum, with no ions, light or solvent", "equation": "the surface + H₂O₂(g) → H₂O (near the surface, with no covalent bond to it) + O (on its neighbour Si49 and the site's own Ge52), with the surface's Si49–Ge52 (the named bond) parted", "notation": "A star marks an atom that is bound to the rest of the solid, a dot a dangling bond, and (g) one molecule or atom in the gas.", "surface": "Si₀.₅Ge₀.₅(100)-(2×1), with one H on each dimer atom.", "molecules": ["H₂O₂, hydrogen peroxide"], "method": {"slab": "The slab was cut from the bulk crystal, with 7 atomic layers and an H-capped back. The lowest 2 layers and their H are held. For this record DFT relaxed all but the 32 held atoms of the slab's 80 (Ge₂₈Si₂₈H₂₄), in a periodic cell of 11.07 by 11.07 Å at 90° (1.22 nm²) that is 25 Å high.", "dft": "Plane-wave PAW DFT, with a cutoff of 540 eV (around which the plane waves fade out), a 2×2 mesh of k-points shifted from Γ by 0.5 and 0.5 of a step, Gaussian smearing of 0.01 eV and a dipole correction. Each gas is one molecule in a box, at the same cutoff. Structures were converged on r²SCAN+rVV10's own forces, to 0.03 eV/Å unless a doubt says otherwise, by our optimiser, in which a learned potential only chooses the next point. Each energy is then a single point with a search for lower electronic states, magnetic ones included. The values in HSE06-D3(BJ), rev-vdW-DF2 and RPBE are such single points on r²SCAN+rVV10's structures, and not those methods' own minima or saddles. RPBE has no dispersion term, so can put a state that dispersion binds, as it does a large adsorbed molecule, far too high.", "search": "Paths were searched with the potential PET-MAD (PET-MAD-S 1.6, learned from r²SCAN without spin), with D3(BJ) added. From 3 choices of reacting atoms it relaxed 146 poses with the bonds half made, tried to climb from 25 of them to saddles, and drove the bonds from 10 other starts, and found 23 paths, repeats included. The choices were of these sorts: end on; side on. 6 of the lowest paths were then tried in DFT. The record gives one that runs downhill from the gas if there is one, and otherwise the lowest, preferring those without side reactions. Each saddle has a negative curvature in DFT, and was followed down on both sides. A lower path, or another reaction altogether, may exist. Any barrier between the gas and the path's start wasn't searched for in DFT. Beside those counts, a second search from 40 new starts, with another learned potential, offered DFT no further path. Paths that begin after some other reaction were refused. DFT also relaxed an adsorbed form that an earlier search had met on this surface, for this step or another. That gave the adsorbed complex.", "clusters": "A value “on a cluster” is the slab's in HSE06-D3(BJ), plus the named method's less HSE06-D3(BJ)'s on H16Ge5O2Si4, which is cut from each structure around the reacting atoms, with H on its 12 cut bonds. A gas is its own cluster. Those runs are the DFT code's, all-electron and scalar-relativistic, with the functionals in x2c-TZVPPall with added diffuse functions, and with no counterpoise correction. Whatever the cluster leaves out, such as most of a molecule's binding by dispersion, stays the hybrid's. As a test of the cut, the change from r²SCAN+rVV10 to HSE06-D3(BJ) in the barrier differs by 0.01 eV between cluster and slab, or 1% of that value.", "zero_point_terms": "They are harmonic, from the vibrations of 10 atoms at and around the reacting bonds, with all the others held.", "warnings": "The optimiser's points go through the program's interface for dynamics, which can warn of a trajectory's energy whenever the search jumps to an unrelated structure. A real change of electronic state at a given structure shows against its single point, and is then listed as a doubt."}, "known_errors": ["Where 17 saddles from the same search were set against experiments, mostly for small molecules on silicon and metals, r²SCAN+rVV10's energy from the gas was off by 0.38 eV on average (70% of their mean size), and too low in 16. Against seven measured activation energies of eliminations from silanes, halodisilanes and germanes in the gas, r²SCAN+rVV10 with zero-point terms was off by 0.18 eV on average (8%), and missed our mark on the changes between like reactions (0.28 eV off, or about 100% of their mean size). On those molecules ωB97M-V (7%) and CCSD(T) (5%) met our marks. The highest step of one atom's removal didn't predict the measured activation energies of eight whole etches of Si and SiO₂, and missed our mark. Three of those, all by halogens or their atoms, had a stage for which no path to a stable product was found, and the other five were off by 0.8 eV on average (about 80%).", "In a random 44 steps with a whole barrier, a harder search from another seed moved that by a mean 0.04 eV (3%), and lowered no highest saddle by over 0.05 eV, but in two it found only a barrier 0.3 or 0.5 eV (5 or 48%) higher. Of eight with a partial or stray path, it lowered one by 1.05 eV (75% of those barriers' mean). Of 11 with no barrier, it gave a saddle in one. ", "Energies are electronic ones, extrapolated to no smearing, with no zero-point, thermal or entropy terms and no spin–orbit coupling. They hold for this slab and coverage, and the slab's size wasn't varied for this case.", "Only this bond was searched, so the etchant may react more easily at another. "], "doubts": ["The alloy is one random arrangement, with each layer half Ge and every dimer Si–Ge, whereas Ge gathers at a real face.", "Some of these results are doubtful; see the notes after them."], "reacting_bonds": {"mechanism_searched": "A search for the cleavage of just this bond found no path from the whole etchant and surface. So this one asked only for one O–O bond's parting beside it, and the equation tells what followed.", "how_the_search_began": "end on", "bonds_to_break": ["O81–O82"], "pairs_that_the_search_drew_together": ["Si49–O81"]}, "outcome": "One saddle was found on the path.", "values": [{"quantity": "barrier"}, {"quantity": "saddle's energy from the gas"}, {"quantity": "reverse barrier"}, {"quantity": "largest rise"}, {"quantity": "adsorption energy", "definition": "The energy of the adsorbed complex less that of the reactants apart. It's negative where the gas binds, before it reacts. Only places near the reacting sites were searched.", "eV": {"r²SCAN+rVV10": -0.32, "HSE06-D3(BJ)": -0.28, "rev-vdW-DF2": -0.28, "RPBE": 0.11, "ωB97M-V on a cluster": -0.29}, "agreement": "The slab's 3 methods with dispersion agree on the sign, and span 0.04 eV, or 12% of r²SCAN+rVV10's value. RPBE, without dispersion, has the opposite sign to r²SCAN+rVV10.", "zero_point_term_to_add_eV": {"r²SCAN+rVV10": 0.03}}, {"quantity": "reaction energy", "definition": "The energy of the path's end less that of the reactants apart. It's negative where the step releases energy. The product is the minimum in which this path ends, and may not be the lowest.", "eV": {"r²SCAN+rVV10": -4.78, "HSE06-D3(BJ)": -4.62, "rev-vdW-DF2": -4.5, "RPBE": -3.95, "ωB97M-V on a cluster": -4.83}, "agreement": "The slab's 3 methods with dispersion agree on the sign, and span 0.28 eV, or 6% of r²SCAN+rVV10's value. RPBE, without dispersion, has the same sign as r²SCAN+rVV10.", "zero_point_term_to_add_eV": {"r²SCAN+rVV10": 0.04}}], "states": {"about": "All of these are r²SCAN+rVV10's, unless a key names another method. An atom's number is its place in the cell, and a bonded neighbour is any atom within about 1.3 times the sum of the covalent radii, which at a saddle can be a mere contact. Energies count from the surface before the step, with any arriving gas far away. An imaginary wavenumber is from DFT's curvature along a direction that the optimiser's model gave, so its size is a lower limit. Stiff vibrations are the harmonic ones above 1300 cm⁻¹, of the atoms around the reacting bonds alone. Bader's charges are left out where their basins were doubtful, and on a slab with covalent bonds between like atoms, where their signs can mislead. Löwdin's are on another scale, and are too positive by the electrons that their orbitals miss, as their mean shows. A slab's gap and edges are those of the whole thin slab at its k-points, surface states and underside included, so they aren't the material's own. Those points omit Γ, so they can overstate even the slab's gap, and serve only to compare states. Where a molecule has no bound empty level, its LUMO is a state of its box. The dipole is the whole cell's, and is positive where its positive end is on top.", "in_order": [{"state": "the surface before the step", "is": "a minimum", "stiff_vibrations_per_cm": [2055, 2160], "bonded_neighbours_Å": {"Si49": "H73 1.49, Si42 2.36, Ge41 2.40, Ge52 2.45"}, "loewdin_charges_e": {"Si49": 0.2, "mean of all atoms": 0.03}, "gap_eV": {"r²SCAN+rVV10": 1.68, "HSE06-D3(BJ)": 2.07}, "band_edges_from_the_vacuum_eV": {"r²SCAN+rVV10": {"highest_filled": -5.06, "lowest_empty": -3.38}, "HSE06-D3(BJ)": {"highest_filled": -5.27, "lowest_empty": -3.2}}, "dipole_e_Å": 0.01}, {"state": "the arriving gas", "is": "a molecule of H₂O₂", "lengths_Å": {"O81–O82": 1.45}, "stiff_vibrations_per_cm": [1335, 1441, 3755, 3759], "bonded_neighbours_Å": {"O81": "H83 0.97, O82 1.45", "O82": "H84 0.97, O81 1.45"}, "loewdin_charges_e": {"O81": -0.36, "O82": -0.36, "mean of all atoms": 0.04}, "homo_lumo_gap_eV": {"r²SCAN+rVV10": 5.96, "HSE06-D3(BJ)": 7.36}}, {"state": "the adsorbed complex", "is": "a minimum off the path, the lowest that was found with the gas whole, which may lie at another site", "energy_eV": -0.32, "lengths_Å": {"O81–O82": 1.45, "H84–H80": 1.82, "H83–Si53": 2.88}, "stiff_vibrations_per_cm": [1354, 1424, 2055, 2185, 3622, 3676], "bonded_neighbours_Å": {"Si53": "H77 1.50, Ge46 2.39, Ge45 2.39, Ge50 2.44", "H80": "Ge56 1.55", "O81": "H83 0.97, O82 1.45", "O82": "H84 0.97, O81 1.45", "H83": "O81 0.97", "H84": "O82 0.97"}, "loewdin_charges_e": {"Si53": 0.21, "H80": -0.06, "O81": -0.35, "O82": -0.34, "H83": 0.42, "H84": 0.42, "mean of all atoms": 0.03}, "gap_eV": {"r²SCAN+rVV10": 1.67, "HSE06-D3(BJ)": 2.07}, "dipole_e_Å": -0.06}, {"state": "the path's start", "is": "a minimum", "energy_eV": -0.26, "lengths_Å": {"O81–O82": 1.45, "Si49–O81": 3.33}}, {"state": "the saddle", "is": "a saddle", "lengths_Å": {"O81–O82": 1.7, "Si49–O81": 1.99}, "imaginary_wavenumber_per_cm": 385, "stiff_vibrations_per_cm": [2002, 2123, 3689, 3727], "bonded_neighbours_Å": {"Si49": "H73 1.49, O81 1.99, Ge41 2.40, Ge52 2.66, Si42 2.42", "O81": "H83 0.97, Si49 1.99", "O82": "H84 0.97"}, "loewdin_charges_e": {"Si49": 0.42, "O81": -0.41, "mean of all atoms": 0.03}, "gap_eV": {"r²SCAN+rVV10": 1.06, "HSE06-D3(BJ)": 1.6}, "dipole_e_Å": -0.07}, {"state": "the path's end", "is": "a minimum", "energy_eV": -4.78, "lengths_Å": {"O81–O82": 2.77, "Si49–O81": 1.65}, "stiff_vibrations_per_cm": [1630, 2059, 2157, 3620, 3873], "bonded_neighbours_Å": {"Si49": "H73 1.49, O81 1.65, Si42 2.36, Ge41 2.40", "O81": "Si49 1.65, Ge52 1.83", "O82": "H84 0.96, H83 0.97"}, "loewdin_charges_e": {"Si49": 0.74, "O81": -0.76, "O82": -0.74, "mean of all atoms": 0.03}, "gap_eV": {"r²SCAN+rVV10": 1.7, "HSE06-D3(BJ)": 2.1}, "dipole_e_Å": 0.1, "other_bonds_since_the_reactants": "Ge52–O81 and O82–H83 formed, and Si49–Ge52 and O81–H83 parted"}]}, "structures": {"about": "Positions in Å of the reacting groups and the atoms that hold them, with the vacuum along +z. The minima and saddles are r²SCAN+rVV10's. The slab is periodic in its plane, so two bonded atoms may be printed a cell apart.", "the path's start": "Ge41 4.23 4.09 13.96; Si42 6.99 6.83 13.84; Si49 6.08 5.08 15.14; Ge52 7.78 3.33 15.18; H73 5.73 5.52 16.52; O81 5.50 2.83 17.52; O82 4.54 3.52 18.35; H83 5.60 2.00 18.00; H84 3.74 3.42 17.81", "the saddle": "Ge41 4.22 4.10 13.98; Si42 6.98 6.77 13.85; Si49 5.94 5.14 15.30; Ge52 7.85 3.29 15.16; H73 5.47 6.12 16.33; O81 5.82 3.78 16.74; O82 4.68 3.85 18.00; H83 6.55 3.90 17.37; H84 4.08 3.19 17.61", "the path's end": "Ge41 4.21 4.10 13.98; Si42 6.97 6.87 13.84; Si49 5.85 5.33 15.22; Ge52 8.10 3.01 15.22; H73 5.21 6.03 16.37; O81 6.95 4.28 15.87; O82 5.53 2.65 17.61; H83 6.11 3.33 17.23; H84 5.80 2.57 18.53"}, "notes_on_the_results": {"doubts": ["By the path's end, Si49–Ge52 and O81–H83 parted too. The search didn't ask for that, and the energies include it."]}, "run_times": ["search for the step's paths with the learned potential PET-MAD and D3(BJ), 2 runs (84 atoms): 2,047 to 6,190 s each on 16 vCPUs (AMD EPYC).", "starts for a second search with the learned potential PET-MAD and D3(BJ), 2 runs (84 atoms): 286 to 325 s each on 8 vCPUs (AMD EPYC).", "searches for saddles and their ends with a learned potential, and not DFT, 2 runs (84 atoms): 131 to 170 s each on one shared H100.", "search for the lowest product with the learned potential PET-MAD and D3(BJ) (84 atoms): 334 s on 16 vCPUs (AMD EPYC).", "r²SCAN+rVV10 relaxation, with the learned potential PET-MAD choosing the steps, 10 runs (80 to 84 atoms): 53 to 232 s each on 16 vCPUs (AMD EPYC, Intel Xeon, Intel Xeon 6975P-C).", "r²SCAN+rVV10 single point, with a search for lower electronic states, 13 runs (80 to 84 atoms): 82 to 204 s each on 16 vCPUs (AMD EPYC, AMD EPYC 9755, Intel Xeon).", "r²SCAN+rVV10 relaxation of a molecule in the DFT code, with the learned potential PET-MAD choosing the steps (4 atoms): 34 s on 8 vCPUs (Intel Xeon).", "r²SCAN+rVV10 single point of a molecule in the DFT code, with a search for lower electronic states (4 atoms): 22 s on 8 vCPUs (AMD EPYC).", "rev-vdW-DF2 single point of a molecule in the DFT code, with a search for lower electronic states (4 atoms): 14 s on 8 vCPUs (AMD EPYC).", "RPBE single point of a molecule in the DFT code, with a search for lower electronic states (4 atoms): 11 s on 8 vCPUs (AMD EPYC).", "HSE06-D3(BJ) single point of a molecule in the DFT code, with a search for lower electronic states (4 atoms): 21 s on 8 vCPUs (AMD EPYC).", "ωB97M-V single point of a molecule in the DFT code, with a search for lower electronic states (4 atoms): 61 s on 8 vCPUs (AMD EPYC).", "rev-vdW-DF2 single point, with a search for lower electronic states, 2 runs (80 to 84 atoms): 79 to 89 s each on 16 vCPUs (AMD EPYC).", "RPBE single point, with a search for lower electronic states, 2 runs (80 to 84 atoms): 62 to 66 s each on 16 vCPUs (AMD EPYC).", "HSE06-D3(BJ) single point, with a search for lower electronic states (80 atoms): 17 s on one H200.", "ωB97M-V single point, with a search for lower electronic states (80 atoms): 38 s on one H200.", "HSE06-D3(BJ) single point, with a search for lower electronic states (84 atoms): 20 s on one H100.", "ωB97M-V single point, with a search for lower electronic states (84 atoms): 45 s on one H100.", "r²SCAN+rVV10 force constants by finite differences in the DFT code, 6 runs (80 to 84 atoms): 335 to 1,234 s each on 16 vCPUs (AMD EPYC, AMD EPYC 9755).", "r²SCAN+rVV10 force constants by finite differences in the DFT code (4 atoms): 80 s on 8 vCPUs (AMD EPYC).", "r²SCAN+rVV10 search for saddles and their ends in the DFT code, with the learned potential PET-MAD choosing the steps (84 atoms): 2,010 s on 16 vCPUs (AMD EPYC).", "rev-vdW-DF2 single points on 3 structures in the DFT code, with a search for lower electronic states (84 atoms): 533 s on 16 vCPUs (AMD EPYC 9755).", "RPBE single points on 3 structures in the DFT code, with a search for lower electronic states (84 atoms): 309 s on 16 vCPUs (AMD EPYC 9755).", "HSE06-D3(BJ) single points on 3 structures in the DFT code, with a search for lower electronic states (84 atoms): 55 s on one H100.", "single points of a molecule or a capped cluster in HSE06-D3(BJ), ωB97M-V, r²SCAN+rVV10, in a triple-zeta basis, in the DFT code, 5 runs (4 to 27 atoms): 7 to 64 s each on 8 vCPUs (AMD EPYC, Intel Xeon).", "search for open lines to the bond with the learned potential PET-MAD and D3(BJ) (84 atoms): 503 s on 16 vCPUs (AMD EPYC).", "r²SCAN+rVV10 search for a direct attack in the DFT code, with the learned potential PET-MAD choosing the steps, 2 runs (84 atoms): 793 to 1,616 s each on 16 vCPUs (Intel Xeon).", "search for an intact product with the learned potential PET-MAD and D3(BJ) (84 atoms): 481 s on 16 vCPUs (AMD EPYC)."]}